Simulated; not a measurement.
{"formula": "CsPrS2", "space_group": "R-3m", "property": "point defect", "of": {"defect": "interstitial H"}, "method": {"name": "DD-RSH-CAM supercell at one k-point, with the atoms held where r²SCAN+rVV10 left them after a search in PBEsol, and corrected for its size", "program": "VASP 6.6.1, with our DFT code for the band gap and the permittivities, and pydefect 0.10.1 for the correction", "known_error": "Hydrogen's levels were 0.13 eV from measured ones on average in eight semiconductors, though in wide gaps it came out deep where a shallow state is also seen."}, "notes": ["Charges from +1 to −1 were calculated, in a supercell of 48 atoms whose images lie 12.0 Å apart. There, at one mean-value k-point, away from Γ, VASP relaxed ten defect structures with PBEsol, and then, with r²SCAN+rVV10, the best at each charge that the defect held. A relaxation stops, often at its first step in the second functional, once it is predicted to gain under 4 meV more in the first or 8 meV in the second, and that gain is counted. One that runs out of steps may have up to 50 meV left. The size correction (after Kumagai and Oba) uses a static permittivity of 8.7 to 14.5 by axis.", "Only its likeliest places were calculated, so a lower one may have been missed. Only the nearest neighbours are listed, so longer bonds may be left out.", "The remaining notes are on the crystal's structure and ground state.", "Pr is calculated as trivalent, with its 4f electrons held in the core, so their moment and levels are left out. Its PAW file is pslibrary's, regenerated with an added f projector that was set by agreement with VASP.", "The gap in r²SCAN+rVV10 is usually too narrow, but the 4f levels that are left out, above all Pr's and Tb's, can really lie inside a wide gap, and make the real one narrower still."], "caution": "Some of these results are doubtful; see the notes after them.", "structure": {"cell": {"a": 4.242, "c": 24.194}, "sites": [["Cs", "3a", 0, 0, 0], ["Pr", "3b", 0, 0, 0.5], ["S", "6c", 0, 0, 0.23]], "relaxed_in": "r²SCAN+rVV10", "starting_structure": "a calculated one from the Materials Project"}, "values": {"host_band_gap_eV": 3.72, "stable_charges": [1, -1], "transition_levels": [{"charges": "+1/-1", "above_valence_band_eV": 2.58, "below_conduction_band_eV": 1.13}]}, "ground_state": {"method": "r²SCAN+rVV10", "program": "our DFT code", "energy_above_hull_meV_per_atom": 0, "magnetic_order_without_4f_moments": "none"}, "notes_on_the_results": {"notes": ["VASP then ran DD-RSH-CAM on four of the defect's structures and on the perfect cell, with the atoms held. Those are the states that were stable in r²SCAN or might become so, and the hybrid hasn't tested any other charge. The valence-band top is the perfect cell's highest level, moved by r²SCAN's step from its k-point to the true top, and the gap of 3.7 eV is DD-RSH-CAM's by our DFT code. The 4f electrons of Pr are held in the core, so any band edge, level or trapping that they would bring is left out. DD-RSH-CAM's share of exact exchange falls from 100% at short range to 22% at long range, which is the inverse of the crystal's electronic permittivity, and is half way between at 0.4 Å.", "As the Fermi level rises through the gap, the defect's charge goes from +1 to −1. (+1/−1) lies 2.58 eV above the valence-band top and 1.13 eV below the conduction-band bottom. It takes more than one electron at once (negative U), and there the charge 0 lies 0.71 eV higher.", "Counting from the valence-band top, the study from r²SCAN+rVV10's energies, in HSE06's gap of 3.0 eV, has (+1/−1) at 2.08 eV. That puts (+1/−1) 0.92 eV below HSE06's conduction-band bottom.", "At a charge of +1, it has 1 S at 1.36 Å. At a charge of −1, it has 1 Pr at 2.21 Å and 3 Cs at 2.77 Å.", "Another form of this crystal is 3 meV per atom lower, so this one may be unstable to a distortion that this supercell can't hold."]}, "run_times": {"this_property": ["Our DFT code, r²SCAN DFPT permittivity and Born charges with their ground state (4 atoms, 196 k-points, 256-point k-mesh for the field's response in a reduced basis, 672-point k-mesh for the sum of the electric susceptibility): 2.2 min on 4 vCPUs (AMD EPYC).", "Our DFT code, RPA@r²SCAN dielectric matrix at one q-point with its ground state (4 atoms, 4 k-points, 1,128 empty bands, 150 eV screening cutoff): 9 s on 16 vCPUs (Intel Xeon).", "Our DFT code, DD-RSH-CAM single point (4 atoms, 81 k-points): 33 s on 16 vCPUs (Intel Xeon).", "Our DFT code, DD-RSH-CAM's screened stand-in single point with band energies (4 atoms, 81 k-points, bands at 1 k-point): 36 s on 16 vCPUs (Intel Xeon).", "Our DFT code, r²SCAN single point, 2 runs (4 atoms): 6 s (81 k-points) and 9 s (392 k-points) on 4 vCPUs (Intel Xeon).", "Our DFT code, r²SCAN single point with band energies, 3 runs (4 atoms): from 6 s (81 k-points, bands at 50 k-points) to 6 s (196 k-points, bands at 4 k-points) on 4 vCPUs (Intel Xeon), summing to 18 s.", "Our DFT code, HSE06 single point with band energies (4 atoms, 81 k-points, bands at 1 k-point): 16 s on 16 vCPUs (Intel Xeon).", "Our DFT code, r²SCAN DFPT Γ-point phonons, permittivity and Born charges with their ground state (4 atoms, 196 k-points, 256-point k-mesh for the field's response in a reduced basis, 672-point k-mesh for the sum of the electric susceptibility): 1.8 min on 16 vCPUs (Intel Xeon).", "pydefect, finite-size charge corrections, 15 runs: 2 to 3 s each on 4 vCPUs, summing to 35 s.", "Its runs, timed or not, include those on the perfect crystal, and the semilocal search for the defect's structures."]}}